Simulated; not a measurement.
{"formula": "C14H10Cl4Fe2N8", "space_group": "P2_1/c", "property": "Bader charges", "method": {"name": "r²SCAN+rVV10, with Bader's analysis of the density", "program": "our DFT code", "known_error": "In our tests on over 100 crystals, our DFT code's and VASP's mean charges of an element differed by 0.01 e in the median, and by about 0.3 e at most, in perchlorates, where our DFT code's match a calculation with all the electrons."}, "notes": ["Sites are numbered by element in the order of the structure's list, and are given only where an element's atoms differ by 0.05 e or more.", "A Bader charge is not an oxidation state: in a salt it's usually smaller, and in an alloy it also counts how the atoms share the space.", "Our own script averages the atoms' charges, and gives any maximum of the density on a bond between two like atoms of a non-metal or metalloid to those atoms.", "The remaining notes are on the crystal's structure and ground state.", "Without a U, the gap in r²SCAN+rVV10 of a compound with moments on an open d shell can be several times too narrow.", "r²SCAN+rVV10 can choose the wrong magnetic order, or give one to a crystal that really has none."], "caution": "The crystal's structure or ground state is in some doubt; see the notes after the results.", "values": {"mean_charges_e": {"Fe": 1.39, "C": 0.46, "N": -1.03, "H": 0.19, "Cl": -0.7}, "charges_of_unlike_sites_e": {"C1": 1.12, "C2": 1.05, "C3": 0.55, "C4": -0.01, "C5": -0.02, "C6": 0.51, "C7": -0.02, "N1": -0.84, "N2": -0.67, "N3": -1.26, "N4": -1.34, "H1": 0.53, "H2": 0.13, "H3": 0.09, "H4": 0.09, "H5": 0.1}, "mean_basin_volumes_Å3": {"Fe": 10.7, "C": 9.0, "N": 13.3, "H": 5.1, "Cl": 29.1}}, "structure": {"cell": {"a": 14.343, "b": 9.038, "c": 6.548, "beta": 92.65}, "sites": [["Fe", "4e", 0.231, 0.1603, 0.1915], ["C", "4e", 0.0357, 0.5469, 0.546], ["C", "4e", 0.1592, 0.6456, 0.6713], ["C", "4e", 0.2558, 0.6636, 0.7414], ["C", "4e", 0.2964, 0.6977, 0.2728], ["C", "4e", 0.3909, 0.691, 0.3241], ["C", "4e", 0.3957, 0.5449, 0.8132], ["C", "4e", 0.4418, 0.6782, 0.8429], ["N", "4e", 0.0206, 0.6896, 0.5881], ["N", "4e", 0.0977, 0.7451, 0.165], ["N", "4e", 0.1248, 0.5134, 0.5997], ["N", "4e", 0.3041, 0.5367, 0.7636], ["H", "4e", 0.0393, 0.2507, 0.9444], ["H", "4e", 0.2544, 0.5985, 0.2523], ["H", "4e", 0.424, 0.5843, 0.3487], ["H", "4e", 0.4315, 0.0605, 0.328], ["H", "4e", 0.4838, 0.1801, 0.6207], ["Cl", "4e", 0.1487, 0.1327, 0.5458], ["Cl", "4e", 0.3352, 0.1838, 0.8962]], "relaxed_in": "r²SCAN+rVV10", "starting_structure": "a measured one from the Crystallography Open Database"}, "ground_state": {"method": "r²SCAN+rVV10", "program": "our DFT code", "energy_above_hull_meV_per_atom": 189, "magnetic_order": "antiferromagnetic", "kind_of_order_is_decided_in_this_method": false}, "notes_on_the_results": {"notes": ["The remaining notes are on the crystal's structure and ground state.", "Its volume ends 5% smaller than in the measured structure from which it began. The calculation leaves out thermal and zero-point expansion.", "The magnetic order is undecided, since the lowest states are too close to rank with confidence."]}, "run_times": {"this_property": ["Our DFT code, r²SCAN+rVV10 single point with Bader charges (76 atoms, 48 k-points, spin-polarised): 5.0 min on 16 vCPUs (AMD EPYC)."]}}